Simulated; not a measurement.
{"formula": "Ti4VIr5", "space_group": "Pmmm", "property": "Mössbauer parameters", "of": {"nucleus": "193Ir"}, "method": {"name": "r²SCAN", "program": "dft", "known_error": "These runs use the DFT code's usual PAW data, as the ground state did."}, "notes": ["The hyperfine field rests on the calculated magnetic order, leaves out its orbital and dipolar parts, which can be as large, and isn't given as a value. It has hardly been tested at this nucleus, and may be several times off.", "Spin–orbit coupling is left out, which can move the gradients at and beside Ir. In our tests it moved some heavy elements' by next to nothing, and Bi's in Bi₂Se₃ by over half.", "The gradients are those of the magnetic state, whose order, uneven filling of the orbitals or slight distortion can give a site a gradient or an asymmetry that the structure's symmetry forbids.", "Where the asymmetry is near 1, the signs and Vzz's axis say little.", "The remaining notes are on the crystal's structure and ground state.", "r²SCAN can give a metal moments that are too large, or that the real one lacks, and can choose the wrong order."], "caution": "Some of these results are doubtful; see the notes after them.", "values": {"sites": {"Ir1": {"isomer_shift_mm_per_s": 1.03, "quadrupole_splitting_mm_per_s": 1.98, "Vzz_1e21_V_per_m2": 11.6, "asymmetry": 0.83, "Vzz_axis": "along c", "contact_hyperfine_field_T": null}, "Ir2": {"isomer_shift_mm_per_s": 1.6, "quadrupole_splitting_mm_per_s": 0.94, "Vzz_1e21_V_per_m2": 5.37, "asymmetry": 0.93, "Vzz_axis": "along c", "contact_hyperfine_field_T": null}, "Ir3": {"isomer_shift_mm_per_s": 1.02, "quadrupole_splitting_mm_per_s": -2.34, "Vzz_1e21_V_per_m2": -14.3, "asymmetry": 0.61, "Vzz_axis": "along c (towards a neighbouring Ir)", "contact_hyperfine_field_T": null}, "Ir4": {"isomer_shift_mm_per_s": 1.47, "quadrupole_splitting_mm_per_s": -0.85, "Vzz_1e21_V_per_m2": -5.2, "asymmetry": 0.59, "Vzz_axis": "along a (towards a neighbouring Ir)", "contact_hyperfine_field_T": null}, "Ir5": {"isomer_shift_mm_per_s": 1.3, "quadrupole_splitting_mm_per_s": -1.11, "Vzz_1e21_V_per_m2": -7.08, "asymmetry": 0.36, "Vzz_axis": "along c", "contact_hyperfine_field_T": null}, "Ir6": {"isomer_shift_mm_per_s": 1.14, "quadrupole_splitting_mm_per_s": -0.88, "Vzz_1e21_V_per_m2": -5.5, "asymmetry": 0.46, "Vzz_axis": "along a (towards a neighbouring Ir)", "contact_hyperfine_field_T": null}}, "mean_isomer_shift_mm_per_s": 1.25}, "structure": {"cell": {"a": 2.899, "b": 5.9, "c": 17.086}, "sites": [["Ti", "4u", 0, 0.2288, 0.1974], ["Ti", "4u", 0, 0.2601, 0.3984], ["V", "2m", 0, 0.2848, 0], ["Ir", "1d", 0.5, 0, 0.5], ["Ir", "1h", 0.5, 0.5, 0.5], ["Ir", "2s", 0.5, 0, 0.0846], ["Ir", "2s", 0.5, 0, 0.308], ["Ir", "2t", 0.5, 0.5, 0.1083], ["Ir", "2t", 0.5, 0.5, 0.2901]], "relaxed_in": "r²SCAN", "starting_structure": "a guess, made by putting other elements into a known structure and scaling its cell"}, "ground_state": {"method": "r²SCAN", "program": "dft", "energy_above_hull_meV_per_atom": 46, "magnetic_order": "ferromagnetic", "kind_of_order_is_decided_in_this_method": false}, "notes_on_the_results": {"notes": ["The parameters are for atoms at rest. Velocities are for the γ ray of 73 keV. The splitting has the sign of eQVzz, for the ground level's tabulated quadrupole moment Q of +751 mb (Stone, IAEA, INDC(NDS)-0833, 2021). A site's number counts its element's sites in the structure's order.", "At Ir1, a coarser mesh of k-points changes the quadrupole splitting by 0.12 mm/s.", "At Ir1 the calculation gives a contact hyperfine field of −0.4 T, counted as positive along the crystal's net spin moment.", "At Ir2, a coarser mesh of k-points changes the quadrupole splitting by 0.07 mm/s.", "At Ir2 the calculation gives a contact hyperfine field of −1.4 T, counted as positive along the crystal's net spin moment.", "At Ir3 the calculation gives a contact hyperfine field of −6.0 T, counted as positive along the crystal's net spin moment.", "At Ir4 the calculation gives a contact hyperfine field of +8.3 T, counted as positive along the crystal's net spin moment.", "At Ir5 the calculation gives a contact hyperfine field of −21.1 T, counted as positive along the crystal's net spin moment.", "At Ir6, a coarser mesh of k-points changes the quadrupole splitting by 0.07 mm/s.", "At Ir6 the calculation gives a contact hyperfine field of +0.2 T, counted as positive along the crystal's net spin moment.", "By Löwdin's projections in the DFT code, Ir1's d orbitals hold 7.98 electrons, and dxy + dx²−y² − (dxz + dyz)/2 − dz² is +0.01, with z along the axis of Vzz; Ir3's d orbitals hold 7.96 electrons, and dxy + dx²−y² − (dxz + dyz)/2 − dz² is −0.09, with z along the axis of Vzz; Ir5's d orbitals hold 7.96 electrons, and dxy + dx²−y² − (dxz + dyz)/2 − dz² is −0.05, with z along the axis of Vzz. These counts move charge from anions to cations, so they compare only between sites with like neighbours, and to about 0.03 electron. A positive imbalance makes Vzz more positive, but uneven p orbitals, which aren't counted, often outweigh it.", "The isomer shift is against Ir metal, from the density at the nucleus by a straight line that is fitted to the measured shifts of 7 sites. So few sites make the known error itself unsure, and five of them are complex ions, which we calculated in salts of our own choice.", "The remaining notes are on the crystal's structure and ground state.", "The crystal's relaxation began in space group P4/mmm with 10 atoms in the primitive cell, and didn't keep that symmetry.", "The magnetic order is undecided, since the lowest states are too close to rank with confidence."]}, "run_times": {"this_property": ["r²SCAN single point with electric field gradients (40 atoms, 208 k-points, spin-polarised): 5.2 min on 16 vCPUs (Intel Xeon).", "r²SCAN single point with electric field gradients on a coarser k-mesh as a check (40 atoms, 96 k-points, spin-polarised): 4.3 min on 16 vCPUs (Intel Xeon).", "r²SCAN single point (40 atoms, 144 k-points, spin-polarised): 6.4 min on 16 vCPUs (AMD EPYC).", "Together these used 4.2 vCPU-hours."]}}